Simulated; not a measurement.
{"formula": "Sc3Ta3Ru10B4", "space_group": "Amm2", "property": "electric field gradients and quadrupole couplings", "method": {"name": "r²SCAN", "program": "dft", "known_error": "In our tests on 74 crystals, 83 quadrupole couplings of various elements lay typically 10% from the measured ones, and within 25% four times in five, though small ones can be far off."}, "notes": ["The gradients are for atoms at rest. Vzz is the tensor's principal value of largest size. A coupling is the size of eQVzz/h, for the isotope's tabulated quadrupole moment Q (Stone, IAEA, INDC(NDS)-0833, 2021). A site's number counts its element's sites in the structure's order.", "Spin–orbit coupling is left out, which can move the gradients at and beside Ta. In our tests it moved some heavy elements' by next to nothing, and Bi's in Bi₂Se₃ by over half."], "caution": "Some of these results are doubtful; see the notes after them.", "values": {"sites": {"Sc1": {"Vzz_1e21_V_per_m2": 2.16, "asymmetry": 0.22, "isotope": "45Sc", "quadrupole_coupling_size_MHz": 11.5, "highest_NQR_line_MHz": 2.44}, "Sc2": {"Vzz_1e21_V_per_m2": 2.25, "asymmetry": 0.88, "isotope": "45Sc", "quadrupole_coupling_size_MHz": 12.0, "highest_NQR_line_MHz": 2.36}, "Ta1": {"Vzz_1e21_V_per_m2": -5.9, "asymmetry": 0.68, "isotope": "181Ta", "quadrupole_coupling_size_MHz": 452, "highest_NQR_line_MHz": 92.1}, "Ta2": {"Vzz_1e21_V_per_m2": -7.67, "asymmetry": 0.11, "isotope": "181Ta", "quadrupole_coupling_size_MHz": 588, "highest_NQR_line_MHz": 126}, "Ru1": {"Vzz_1e21_V_per_m2": -8.27, "asymmetry": 0.69, "isotope": "101Ru", "quadrupole_coupling_size_MHz": 92.0, "highest_NQR_line_MHz": 25.6}, "Ru2": {"Vzz_1e21_V_per_m2": -8.49, "asymmetry": 0.32, "isotope": "101Ru", "quadrupole_coupling_size_MHz": 94.4, "highest_NQR_line_MHz": 27.8}, "Ru3": {"Vzz_1e21_V_per_m2": -4.13, "asymmetry": 0.4, "isotope": "101Ru", "quadrupole_coupling_size_MHz": 46.0, "highest_NQR_line_MHz": 13.4}, "Ru4": {"Vzz_1e21_V_per_m2": -2.63, "asymmetry": 0.14, "isotope": "101Ru", "quadrupole_coupling_size_MHz": 29.2, "highest_NQR_line_MHz": 8.73}, "Ru5": {"Vzz_1e21_V_per_m2": 3.2, "asymmetry": 0.84, "isotope": "101Ru", "quadrupole_coupling_size_MHz": 35.6, "highest_NQR_line_MHz": 9.67}, "Ru6": {"Vzz_1e21_V_per_m2": -1.44, "asymmetry": 0.27, "isotope": "101Ru", "quadrupole_coupling_size_MHz": 16.0, "highest_NQR_line_MHz": 4.72}, "B1": {"Vzz_1e21_V_per_m2": 0.01}, "B2": {"Vzz_1e21_V_per_m2": -0.08, "asymmetry": 0.5, "Vzz_axis": "along a", "isotope": "11B", "quadrupole_coupling_size_MHz": 0.082, "highest_NQR_line_MHz": 0.043}, "B3": {"Vzz_1e21_V_per_m2": 0.08, "asymmetry": 0.61, "Vzz_axis": "at 48° to its shortest bond (to Ru)", "isotope": "11B", "quadrupole_coupling_size_MHz": 0.08, "highest_NQR_line_MHz": 0.042}}}, "structure": {"cell": {"a": 3.054, "b": 13.292, "c": 13.306}, "sites": [["Sc", "2a", 0, 0, 0], ["Sc", "4d", 0, 0.1747, 0.3242], ["Ta", "2a", 0, 0, 0.6503], ["Ta", "4d", 0, 0.2479, 0.0734], ["Ru", "2b", 0.5, 0, 0.3271], ["Ru", "2b", 0.5, 0, 0.8196], ["Ru", "4e", 0.5, 0.1025, 0.5081], ["Ru", "4e", 0.5, 0.1055, 0.1485], ["Ru", "4e", 0.5, 0.1727, 0.7153], ["Ru", "4e", 0.5, 0.1765, 0.9287], ["B", "2a", 0, 0, 0.2047], ["B", "2a", 0, 0, 0.4454], ["B", "4d", 0, 0.1224, 0.8237]], "relaxed_in": "r²SCAN", "starting_structure": "a guess, made by putting other elements into another crystal's structure, and relaxing or resizing it with learned potentials"}, "ground_state": {"method": "r²SCAN", "program": "dft", "energy_above_hull_meV_per_atom": 3, "magnetic_order": "none"}, "notes_on_the_results": {"notes": ["At B1, a coarser mesh of k-points changes the gradient by 89%.", "At B3, a coarser mesh of k-points changes the gradient by 10%.", "By Löwdin's projections, B1's p orbital along the axis of Vzz holds 0.88 electrons, and the two across it 0.86 each on average; B2's p orbital along the axis of Vzz holds 0.84 electrons, and the two across it 0.89 each on average; B3's p orbital along the axis of Vzz holds 0.88 electrons, and the two across it 0.86 each on average. These counts move charge from anions to cations, so they compare only between sites with like neighbours, and to about 0.03 electron. In our tests an imbalance of under 0.2 electron followed the gradient poorly.", "At Sc1, Sc2, Ta1, Ta2, Ru1, Ru2, Ru3, Ru4, Ru5 and Ru6, a coarser mesh of k-points may change the gradient by up to a quarter, or by 0.04 × 10²¹ V/m² where it is small.", "At B1 the asymmetry comes out as 0.77, with Vzz along b, and 11B's coupling and highest NQR line as 0.014 and 0.008 MHz. Only Vzz is given as a value, and it shows only that the gradient is near zero, since in a metal so small a one may be mostly the k-mesh's noise.", "Where the asymmetry is near 1, Vzz's sign and axis say little."]}, "run_times": {"this_property": ["r²SCAN single point with electric field gradients, 2 runs (20 atoms): 59 s (704 k-points) and 61 s (324 k-points) on 16 vCPUs (Intel Xeon).", "r²SCAN single point (20 atoms, 324 k-points): 57 s on 16 vCPUs (Intel Xeon).", "Together these used 47 vCPU-minutes."]}}